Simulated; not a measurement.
{"formula": "YVS4", "space_group": "P-1", "property": "orbital make-up of the electronic states", "method": {"name": "r²SCAN+rVV10, with Löwdin's projections of the states", "program": "our DFT code", "known_error": "In our tests on 61 crystals, our DFT code and VASP agreed within 0.05 eV on a centre and 1 point on a share nine times in ten, but another choice of orbitals often changes a share by 10 to 60% of itself, and typically moves a centre by 0.1 eV, or by 0.3 for an early metal's d and 0.7 for a metal's p."}, "notes": ["Our DFT code projects the states on free atoms' orbitals, made orthogonal by Löwdin's method, and our own script averages over energy, so counts and shares are approximate.", "A shell's centre is the mean energy of the middle 80% of its filled states, over all its element's atoms, and its marks are the means around their 10% and 90% points. Its count includes its share of the bonds, so a formally empty shell has one too.", "Energies are from the valence-band top, and states are counted down to −17 eV. A shell may have gaps between its marks, so its centre is a mean and needn't be a level. Weight in a distant band can pull a mark far out, and the centre too.", "The shares of the highest filled and the lowest empty state are means over any states that are degenerate with them. Those within 0.3 eV can differ, since a flatter band nearby can outweigh that state.", "The rest of the states lies in shells that aren't named, such as most elements' outer s, or in no orbital, as between the atoms. Most metals' empty p shells aren't projected on, so their neighbours' counts and shares take in part of that weight.", "The d shell of Y is wide enough to take in part of the neighbours' states, so its weight in the filled states can be too high.", "The remaining notes are on the crystal's structure and ground state.", "The gap in r²SCAN+rVV10 is typically 20 to 30% too narrow, by our tests."], "structure": {"cell": {"a": 6.532, "b": 6.695, "c": 6.795, "alpha": 86.1, "beta": 89.73, "gamma": 81}, "sites": [["Y", "2i", 0.205, 0.201, 0.067], ["V", "2i", 0.2996, 0.7626, 0.8026], ["S", "2i", 0.0798, 0.0326, 0.7352], ["S", "2i", 0.1129, 0.5249, 0.777], ["S", "2i", 0.4021, 0.7819, 0.0993], ["S", "2i", 0.4402, 0.2559, 0.3829]], "relaxed_in": "r²SCAN+rVV10", "starting_structure": "a calculated one from the Open Quantum Materials Database"}, "values": {"filled_shells": {"Y 4d": {"electrons_per_atom": 1.8, "centre_eV": null, "lower_mark_eV": null, "upper_mark_eV": -0.8}, "V 3d": {"electrons_per_atom": 3.7, "centre_eV": -2.4, "lower_mark_eV": null, "upper_mark_eV": -1.4}, "S 3p": {"electrons_per_atom": 4.5, "centre_eV": -2.0, "lower_mark_eV": -3.4, "upper_mark_eV": -0.5}}, "shares_within_0.3_eV_of_the_valence_band_top_percent": {"S 3p": 91, "Y 4d": 4, "V 3d": 3, "the rest": 2}, "shares_within_0.3_eV_of_the_conduction_band_bottom_percent": {"V 3d": 69, "S 3p": 18, "Y 4d": 7, "the rest": 6}, "shares_of_the_highest_filled_state_percent": {"S 3p": 93, "Y 4d": 4, "V 3d": 1, "the rest": 2}, "shares_of_the_lowest_empty_state_percent": {"V 3d": 72, "S 3p": 16, "Y 4d": 5, "the rest": 7}}, "ground_state": {"method": "r²SCAN+rVV10", "program": "our DFT code", "energy_above_hull_meV_per_atom": 102, "magnetic_order": "none"}, "notes_on_the_results": {"notes": ["Part of Y 4d lies far down, among the s bands, which pull its lower mark down to −11.7 eV, and can pull its centre too, which comes out at −3.29 eV, so neither is given as a value.", "Part of V 3d lies far down, among the s bands, which pull its lower mark down to −5.7 eV, so that isn't given as a value."]}, "run_times": {"this_property": ["Our DFT code, r²SCAN+rVV10 single point with density of states (12 atoms, 4×4×4 k-mesh, 648-point k-mesh for the density of states): 45 s on 16 vCPUs (AMD EPYC)."]}}